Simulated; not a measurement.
{"formula": "CaAg2F6", "space_group": "P-1", "property": "magnetic ground state among collinear orders", "method": {"name": "r²SCAN+rVV10", "program": "dft", "known_error": "On insulators without a U in our tests, it told rightly whether a magnet has a net moment or is an antiferromagnet in 124 of 135, missed measured ordered moments by 0.4 μB on average, and gave an order to 9 of 22 that really have none. Its competing phases and elements may have used any of our builds. Put on one zero, their energies agreed within 0.13 meV per atom in nine of ten, but about one magnetic run in fifty ended in another state."}, "notes": ["The moments are spins alone, and a site's is that within a sphere whose radius is about 0.4 of its atom's shortest bond.", "A label such as F1 counts that element's sites, in the structure's order.", "Without a U, the gap in r²SCAN+rVV10 of a compound with moments on an open d shell can be several times too narrow."], "caution": "Some of these results are doubtful; see the notes after them.", "structure": {"cell": {"a": 3.901, "b": 5.446, "c": 6.263, "alpha": 105.08, "beta": 105.42, "gamma": 97.68}, "sites": [["Ag", "2i", 0.3488, 0.3353, 0.6681], ["Ca", "1a", 0, 0, 0], ["F", "2i", 0.1332, 0.8844, 0.3377], ["F", "2i", 0.1941, 0.3868, 0.3277], ["F", "2i", 0.4683, 0.7577, 0.0144]], "relaxed_in": "r²SCAN+rVV10", "starting_structure": "a calculated one from the Alexandria database"}, "values": {"magnetic_order": "antiferromagnetic", "kind_of_order_is_decided_in_this_method": true, "net_moment_μB_per_formula_unit": 0.0, "site_moments_μB": {"Ag": [0.55, -0.55], "F1": [0.13, -0.13], "F3": [0.1, -0.1]}, "list_of_orders": [{"order": "the ground state's order (spins opposed in all of the Ag–Ag pairs at 3.43 Å, all at 3.85 Å, none of the bridged Ag–Ag pairs at 3.90 Å and none of the Ag–Ag pairs at 3.93 Å)", "energy_meV_per_magnetic_atom": -25}, {"order": "spins opposed in all of the Ag–Ag pairs at 3.43 Å, none at 3.85 Å, none of the bridged Ag–Ag pairs at 3.90 Å and none of the Ag–Ag pairs at 3.93 Å", "energy_meV_per_magnetic_atom": -25}, {"order": "spins opposed in all of the Ag–Ag pairs at 3.43 Å, all at 3.85 Å, none of the bridged Ag–Ag pairs at 3.90 Å and all of the Ag–Ag pairs at 3.93 Å", "energy_meV_per_magnetic_atom": -24}, {"order": "parallel spins", "energy_meV_per_magnetic_atom": 0}]}, "ground_state": {"method": "r²SCAN+rVV10", "program": "dft", "energy_above_hull_meV_per_atom": 52}, "notes_on_the_results": {"notes": ["By their coarse meshes of k-points, the list's energies can be several meV off.", "The crystal's relaxation began in space group C2/m with 9 atoms in the primitive cell, and didn't keep that symmetry.", "Spins are opposed in all of the Ag–Ag pairs at 3.43 Å and in all at 3.85 Å. The spins form alternating (0 1 −2) layers, 2.9 Å apart.", "This is the lowest state found from 36 collinear starts. The list's distances and energies, per Ag, are from rougher runs with fewer k-points, on one structure close to the final one. With the two compared states relaxed and with the full k-points, this state lies 19.1 meV per Ag below parallel spins. The list leaves out further states.", "By our own fit to the orders' energies, the couplings compete. So a non-collinear order, which this search leaves out, may be lower."]}}